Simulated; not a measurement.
{"material": "amorphous Ta₀.₉Al₀.₁O₂.₄ on GaAs", "family": "amorphous insulators on silicon, germanium and other cubic channels", "design": {"channel": "GaAs", "host": "Ta", "guest": "Al", "share": 0.1, "nitrogen": 0}, "what": "band alignment of amorphous Ta₀.₉Al₀.₁O₂.₄ and GaAs(001), as the mean of 10 stacks", "method": "A stack is periodic, with two abrupt interfaces on GaAs(001), and has no native oxide, interlayer, hydrogen or fixed charge. Both of the channel's faces end in Ga. The insulator has just enough extra anions to take the electrons of the faces' cut bonds. The insulator was melted and quenched between the faces by the learned potential PET-MAD, with every mass set to 25 u, under restraints that keep the channel whole, its back bonds free of anions, the anions apart and the film unpolarised. Then r²SCAN relaxed it for up to about eight steps at one k-point, with the channel's inner planes held, and lined up the two sides by the potentials at their atoms. The insulator's edges are medians over 6 cells of the glass alone, which PET-MAD quenched and r²SCAN relaxed. They are from PBE0 with 1/ε∞ of exact exchange, in one snapshot of PET-MAD's zero-point and 300 K vibrations. The channel's edges are HSE06's at r²SCAN's lattice, with the valence edge raised as spin–orbit coupling raises r²SCAN's. The code is our DFT code, but for the channel's lattice and spin–orbit shift and the glass's ε∞, which are VASP's. The optical permittivity is from r²SCAN in VASP.", "check_against_measurements": {"summary": "This method failed its check, against internal photoemission from one group on 12 channels and photoemission from seven groups on silicon. Between channels, a change in the insulator's conduction edge over the channel's valence edge was 0.68 eV off (root mean square), where 0.5 was allowed and predicting no change gives 0.70. A change of insulator was 0.69 eV off for electrons, against 0.64, and 0.87 for holes, against 0.92. Without silica, both were about twice as far off as predicting no change. Against internal photoemission, the conduction edges of insulators other than silica lay 0.5 eV too low on silicon, on average, and 0.5 eV too high on germanium. Barriers for holes were 0.7 eV too high on average, and Al₂O₃'s and HfO₂'s on silicon 0.9 to 2.3 eV too high. Nine of the alloy channels weren't compared, SiGe among them. The channel's gap, which the barrier for electrons subtracts, is unchecked, as are the density, the permittivity and the bonds.", "properties": {}}, "caveats": ["The potential feels no long-range field, and it sets where the ions near the interface end up, and so the interface's dipole. Melting eight pairs again in r²SCAN moved their mean barriers by up to 0.7 eV, and the standard errors leave that out.", "A stack has a gap if r²SCAN gives it over 0.3 eV at its one k-point. The others are averaged in, and the mean is unsound if they are the majority.", "By our own rule, a cell is partly crystallised if its cations' strongest Bragg peak is over half a perfect crystal's. Glassy ones have 0.15 to 0.4 of it, and some lie between.", "The hybrid's gaps of these glasses can miss those of real films by about 2 eV either way. Silica's is 9.9 eV against a measured 8.9 (Afanas'ev and Stesmans, 2000)."], "percent_of_stacks_with_a_gap": 100.0, "channel_gap_ev": 1.231, "values": {"electron_barrier_ev": 1.259, "hole_barrier_ev": 3.256, "insulator_gap_ev": 5.747, "density_g_cm3": 6.533, "optical_permittivity": 3.785}, "standard_errors_of_sampling": {"electron_barrier_ev": 0.112, "hole_barrier_ev": 0.116, "insulator_gap_ev": 0.072, "density_g_cm3": 0.04, "optical_permittivity": 0.044}, "standard_deviation_between_stacks_ev": 0.326, "with_the_glass_edges_from": {"r2scan": {"electron_barrier_ev": 0.571, "hole_barrier_ev": 2.214}, "hse06": {"electron_barrier_ev": 0.901, "hole_barrier_ev": 2.904}, "dielectric_dependent_pbe0_at_rest": {"electron_barrier_ev": 1.309, "hole_barrier_ev": 3.432}}, "partly_crystallised_but_counted_with_the_rest": {"stacks": "0 of 10", "cells_of_the_glass": "0 of 6"}, "definitions": "The barrier for holes is the channel's valence edge less the insulator's, and that for electrons is the insulator's conduction edge less the channel's. By our own rule, the glass's valence edge passes over one filled level for every 20 anions, which in oxides usually puts it 0.2 to 0.7 eV under the highest, and with nitrogen can put it further. Its conduction edge passes over up to as many empty levels that are spread over fewer than ten atoms.", "run_times": ["r²SCAN and HSE06 on the channel's crystal in our DFT code (8 atoms): 46 s on 16 vCPUs (Intel Xeon).", "melt, quench and vibrations of the glass with PET-MAD, 6 runs (102 atoms): 797 to 1,451 s each on 4 vCPUs (AMD EPYC, Intel Xeon).", "r²SCAN relaxation of the glass in our DFT code, 6 runs (102 atoms): 92 to 294 s each on 16 vCPUs (AMD EPYC).", "levels of the glass in our DFT code, once with HSE06 and twice with dielectric-dependent PBE0, 6 runs (102 atoms): 207 to 438 s each on 16 vCPUs (AMD EPYC, Intel Xeon).", "melt and quench of the insulator on the channel with PET-MAD, 10 runs (229 atoms): 661 to 1,435 s each on 16 vCPUs (AMD EPYC, Intel Xeon).", "r²SCAN relaxation of the stack in our DFT code, 10 runs (229 atoms): 190 to 694 s each on 16 vCPUs (AMD EPYC, Intel Xeon)."]}